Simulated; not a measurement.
{"formula": "CaLa2SnO6", "space_group": "R-3", "property": "electronic permittivity and Born charges", "method": {"name": "HSE06 perturbation theory, with the ions held, on the structure from r²SCAN", "program": "dft", "known_error": "In our tests of HSE06 on 19 crystals without moments, the electronic permittivity was typically 2% from the measured one, and at worst 35% too low."}, "notes": ["The indices and the reflectance, at normal incidence, hold well below the gap and above the vibrations, and the polarisability is by Clausius and Mossotti's relation. A single permittivity is a mean over directions, and the single index and the reflectance follow from the mean electronic permittivity. The principal indices are listed lowest first, and the birefringence is their spread.", "Tensors have x along a and y in the plane of a and b, and a Born tensor is that of the atom at its site's listed position, with a row for each direction of the field.", "The structure's stability wasn't tested in HSE06.", "The values leave out spin–orbit coupling.", "The remaining notes are on the crystal's structure and ground state.", "The gap in r²SCAN is typically 20 to 30% too narrow, by our tests."], "structure": {"cell": {"a": 5.954, "c": 14.149}, "sites": [["Ca", "3a", 0, 0, 0], ["La", "6c", 0, 0, 0.2634], ["Sn", "3b", 0, 0, 0.5], ["O", "18f", 0.0324, 0.4108, 0.2522]], "relaxed_in": "r²SCAN", "starting_structure": "a calculated one from the Materials Project"}, "values": {"electronic_permittivity": 3.92, "refractive_index": 1.98, "principal_refractive_indices": [1.934, 2.002, 2.002], "birefringence": 0.068, "reflectance_below_the_gap": 0.108, "electronic_polarisability_Å3_per_formula_unit": 17.0, "electronic_permittivity_tensor": [[4.01, 0, 0], [0, 4.01, 0], [0, 0, 3.74]], "born_charges_e": [{"site": "Ca", "mean": 2.44, "tensor": [[2.65, -0.02, 0], [0.02, 2.65, 0], [0, 0, 2.04]]}, {"site": "La", "mean": 4.04, "tensor": [[4.34, 0.12, 0], [-0.12, 4.34, 0], [0, 0, 3.43]]}, {"site": "Sn", "mean": 4.01, "tensor": [[3.88, -0.36, 0], [0.36, 3.88, 0], [0, 0, 4.27]]}, {"site": "O", "mean": -2.42, "tensor": [[-2.16, 0.03, 0.1], [-0.01, -2.91, 0.18], [0.07, 0.26, -2.2]]}]}, "ground_state": {"method": "r²SCAN", "program": "dft", "energy_above_hull_meV_per_atom": 32, "magnetic_order": "none"}, "notes_on_the_results": {"notes": ["The remaining notes are on the crystal's structure and ground state.", "The crystal lies 32 meV per atom above another structure of this formula, one from our own calculations in space group P2_1/c."]}, "run_times": {"this_property": ["HSE06 single point (10 atoms, 16 k-points): 6 s on 16 vCPUs (AMD EPYC).", "HSE06 DFPT permittivity and Born charges with their ground state (10 atoms, 16 k-points, further k-points of its own for the field's response): 30 s on 16 vCPUs (AMD EPYC).", "Together these used 9.6 vCPU-minutes."]}}